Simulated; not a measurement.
{"formula": "AuTa2F12", "space_group": "P-1", "property": "lattice thermal conductivity", "of": {"temperature_K": 600}, "method": {"name": "the phonons' Boltzmann equation with three-phonon, four-phonon and isotope scattering but none by spins, and wave-like tunnelling between branches, on forces from r²SCAN+rVV10", "program": "The DFT code, phono3py 4.13 and FourPhonon 1.3, with our own scripts for the force constants", "known_error": "In our tests near 300 K, some in PBEsol, crystals that were too anharmonic for this method or had imaginary modes came out at 0.3 to 4 times the measured value."}, "notes": ["The crystal is taken as perfectly ordered, and any mixing of its elements on one kind of site, as in a solid solution, would usually lower the conductivity, and greatly if their masses differ widely.", "The forces are those of the ferromagnetic state that was calculated, at 0 K. Heat that the spins carry is left out, and so is their scattering of phonons. That scattering would lower the lattice's part, above all where the spins are disordered. In our test at 300 K, MnF₂, MnO and MnTe, and NiO and Fe₂O₃ with a U, came out at 0.7 to 1.4 times their measured conductivities, but Cr₂O₃ at 3.4 times.", "An element's sites are numbered in the order in which the structure lists them.", "Wavevectors q are in the reciprocal axes of the conventional cell.", "The values leave out spin–orbit coupling.", "The remaining notes are on the crystal's structure and ground state.", "Without a U, the gap in r²SCAN+rVV10 of a compound with moments on an open d shell can be several times too narrow.", "With spin–orbit coupling a gap in r²SCAN+rVV10 is usually too narrow, so it needn't be nearer the real one than the gap without.", "r²SCAN+rVV10 can choose the wrong magnetic order, or give one to a crystal that really has none."], "caution": "Some of these results are doubtful; see the notes after them.", "structure": {"cell": {"a": 4.973, "b": 5.268, "c": 8.708, "alpha": 78.97, "beta": 89.99, "gamma": 72.15}, "sites": [["Au", "1a", 0, 0, 0], ["Ta", "2i", 0.2435, 0.5437, 0.7199], ["F", "2i", 0.1289, 0.2311, 0.2755], ["F", "2i", 0.1563, 0.2929, 0.6229], ["F", "2i", 0.179, 0.3136, 0.9226], ["F", "2i", 0.3284, 0.754, 0.5438], ["F", "2i", 0.3141, 0.7672, 0.8703], ["F", "2i", 0.372, 0.6558, 0.2253]], "relaxed_in": "r²SCAN+rVV10", "starting_structure": "a guess, made by putting other elements into another crystal's structure, and relaxing or resizing it with learned potentials"}, "values": {"conductivity_W_per_m_K": null}, "ground_state": {"method": "r²SCAN+rVV10", "program": "dft", "energy_above_hull_meV_per_atom": 19, "magnetic_order": "ferromagnetic", "kind_of_order_is_decided_in_this_method": false}, "notes_on_the_results": {"notes": ["The conductivity isn't settled, since at 600 K the calculated widths of its phonons are on average 22.8% of their frequencies, counting none as over 100%, and we trust this perturbation theory only up to 8%. Without four-phonon scattering, whose calculated rates are unsure once they are so high, the mean width would be 9.3%. The fitted force constants give no imaginary phonon.", "Much of the heat would pass by tunnelling between modes, which this method overestimates in a crystal of weakly bound layers, chains or molecules. The solution itself came to 0.70 W/(m K), as a mean over directions. That and the figures below may be far off, and count as no values. In our tests, crystals that were too anharmonic mostly came out at 0.4 to 0.9 times their measured conductivities, but CuI at 4 times. The force constants were fitted to the forces in 142 randomly displaced supercells, with Born charges found by perturbation theory with PBEsol+U, on the crystal as relaxed in that, with a U of 2.5 eV on Au.", "By direction, the solution came to 0.69 W/(m K) along a, 0.79 along b and 0.65 along c, and its principal values are 0.55, 0.75 and 0.79. The lowest lies 41° from the normal to a and b. The lowest isn't settled, since much of it is tunnelling between modes, which this method overestimates across weakly bound layers or chains. The middle principal value, 0.75, may be too high, since 73% of it is tunnelling between modes, which this method overestimates across weakly bound chains or molecules.", "The heat capacity is 2.76 MJ/(m³ K). In displacements as large as classical thermal motion's, the cubic forces are 26% of the harmonic ones. The strongest bonds set that figure, which says little of a loosely held atom. Over all the modes, most of which carry little heat, the phonons' widths are on average 22.8% of their frequencies, and would be 9.3% without four-phonon scattering. Four-phonon collisions make 43% of the scattering of those that carry the heat.", "Half of the heat is carried by phonons below 32 cm⁻¹, and nine tenths below 509, in a spectrum that reaches 735 and whose widest gap runs from 554 to 599. Half is carried by free paths of over 1.2 nm, in modes that hold 1.9% of the heat capacity. Half is carried by phonons that are faster than 1.3 km/s, and half by those that live longer than 0.99 ps. These medians follow whichever modes still carry the heat, so more scattering can raise them.", "By frequency, in steps of 100 cm⁻¹ from zero, the shares of the heat are 73, 6, 4, 0, 6, 3 and 7%, with 1% above 700. By branch, counted from the lowest at each wavevector, the first 6 carry 22, 21, 20, 3, 2 and 2%, and the other 39 together 30%.", "These are the 8 modes with the largest shares of the heat on this mesh of 495 wavevectors, each with its number of equivalent wavevectors, its frequency, speed and lifetime, and their joint share: branch 1 at q = (1/11, 0, 0), ×2, 7 cm⁻¹, 1.7 km/s, 12 ps, 2.4%; branch 3 at q = (0, 0, 1/5), ×2, 19 cm⁻¹, 2.4 km/s, 4.3 ps, 2.0%; branch 3 at q = (0, 1/9, 0), ×2, 18 cm⁻¹, 2.4 km/s, 4.7 ps, 1.9%; branch 2 at q = (1/11, 1/9, 0), ×2, 11 cm⁻¹, 1.8 km/s, 6.8 ps, 1.5%; branch 3 at q = (1/11, 0, 0), ×2, 13 cm⁻¹, 2.1 km/s, 5.2 ps, 1.5%; branch 3 at q = (1/11, 1/9, 0), ×2, 16 cm⁻¹, 2.1 km/s, 3.8 ps, 1.3%; branch 2 at q = (0, 1/9, 0), ×2, 11 cm⁻¹, 1.6 km/s, 6.3 ps, 1.2%; branch 2 at q = (1/11, 0, 0), ×2, 11 cm⁻¹, 1.8 km/s, 5.7 ps, 1.1%. The modes nearest Γ also stand for the longer waves that the mesh misses, so their shares, and those of the lowest frequencies, depend on the mesh. The four-phonon rates are sampled at random, so the lifetime and share of a mode that is scattered mostly that way can be far off.", "It would be 34% higher without four-phonon scattering, the same with one isotope of each element, and the same by relaxation times. Tunnelling between modes gives 73% of it, or 0.51 W/(m K), which is left out of the shares of the heat above. Our own correction for the longest sound waves, which phono3py's mesh samples poorly, gives 3% of the conductivity. In grains of 100 nm, whose walls scatter every phonon, it is 0.69 W/(m K), or 99% as much. That includes 0.51 W/(m K) of tunnelling, which was calculated again with the walls' scattering added to the modes' widths. Of the heat in those grains, tunnelling aside, half is carried below 33 cm⁻¹ and nine tenths below 509, and the lowest three branches carry 62%. Tunnelling isn't calculated again for the mean values without four-phonon scattering and with one isotope of each element, but is held at 0.51 W/(m K).", "By the fitted force constants, the lowest optical mode at Γ is 54 cm⁻¹, with 61% of its kinetic energy on Ta and 39% on F (11% on F1); and the lowest mode of the waves that double the cell, at q = (0, 0, 1/2), is 17 cm⁻¹, moving the atoms mostly along b, with 42% of its kinetic energy on Ta, 31% on Au and 27% on F. Under 40 cm⁻¹ the fit can be off by tens of cm⁻¹, and can hide a weak instability. A mode can be low because its atoms are heavy, so these shares needn't show which atom is held most loosely.", "At 600 K its phonons are strongly damped. Heat then also shifts their frequencies, which is left out, and can change the value by a third or more.", "A separate calculation of its harmonic spectrum, by frozen waves, found no imaginary mode at its own wavevectors.", "The remaining notes are on the crystal's structure and ground state.", "The magnetic order is undecided, since the lowest states are too close to rank with confidence."]}, "run_times": {"this_property": ["Drawing of randomly displaced supercells: 3 s on 4 vCPUs (Intel Xeon).", "r²SCAN+rVV10 single point, 146 runs (spin-polarised): from 7 s (45 atoms, 2×2×2 k-mesh) to 71 s (75 atoms, 18 k-points) on 16 vCPUs, summing to 65 min.", "PBEsol+U single point, 4 runs (15 atoms, spin-polarised): from 13 s (24 k-points, light settings) to 23 s (48 k-points) on 4 vCPUs (Intel Xeon), summing to 67 s.", "PBEsol+U search for the lowest filling of the orbitals, 2 runs (15 atoms, spin-polarised, light settings): 9 s (12 k-points) and 12 s (18 k-points) on 4 vCPUs (Intel Xeon).", "PBEsol+U relaxation, 3 runs (15 atoms, spin-polarised): from 9 s (40 k-points, 2 steps) to 65 s (168 k-points, 2 steps) on 16 vCPUs (Intel Xeon), summing to 1.9 min.", "PBEsol+U single point with band energies, 2 runs (15 atoms, 168 k-points, spin-polarised): 25 s (bands at 146 k-points) and 32 s (bands at 36 k-points) on 16 vCPUs (Intel Xeon).", "PBEsol+U DFPT permittivity and Born charges with their ground state (15 atoms, 75 k-points, further k-points of its own for the field's response, spin-polarised): 71 s on 16 vCPUs (Intel Xeon).", "phono3py and FourPhonon, phonon Boltzmann transport with three-phonon scattering and randomly sampled four-phonon processes, after a fit of force constants to given forces (15 atoms, 495 three-phonon q-points): 7.9 min on 16 vCPUs (AMD EPYC).", "Together these used 21 vCPU-hours."]}}